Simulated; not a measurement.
{"formula": "RbLaSi(CN2)4", "space_group": "I-4", "property": "lattice thermal conductivity", "of": {"temperature_K": 600}, "method": {"name": "the phonons' Boltzmann equation with three-phonon, four-phonon and isotope scattering, and wave-like tunnelling between branches, on forces from r²SCAN", "program": "The DFT code, phono3py 4.13 and FourPhonon 1.3, with our own scripts for the force constants", "known_error": "In our tests near 300 K, some in PBEsol, crystals that were too anharmonic for this method or had imaginary modes came out at 0.3 to 4 times the measured value."}, "notes": ["The crystal is taken as perfectly ordered, and any mixing of its elements on one kind of site, as in a solid solution, would usually lower the conductivity, and greatly if their masses differ widely.", "An element's sites are numbered in the order in which the structure lists them.", "Wavevectors q are in the reciprocal axes of the conventional cell.", "The remaining notes are on the crystal's structure and ground state.", "The gap in r²SCAN is typically 20 to 30% too narrow, by our tests."], "caution": "Some of these results are doubtful; see the notes after them.", "values": {"conductivity_W_per_m_K": null}, "structure": {"cell": {"a": 8.516, "c": 6.865}, "sites": [["Rb", "2a", 0, 0, 0], ["La", "2c", 0, 0.5, 0.25], ["Si", "2d", 0, 0.5, 0.75], ["C", "8g", 0.1896, 0.2759, 0.632], ["N", "8g", 0.0956, 0.6222, 0.9089], ["N", "8g", 0.1566, 0.7446, 0.3338]], "relaxed_in": "r²SCAN", "starting_structure": "a calculated one from the Materials Project"}, "ground_state": {"method": "r²SCAN", "program": "dft", "energy_above_hull_meV_per_atom": 23, "magnetic_order": "none"}, "notes_on_the_results": {"notes": ["The conductivity isn't settled, since at 600 K the calculated widths of its phonons are on average 57.5% of their frequencies, counting none as over 100%, and we trust this perturbation theory only up to 8%. Without four-phonon scattering, whose calculated rates are unsure once they are so high, the mean width would be 16.3%. The fitted force constants give no imaginary phonon.", "The solution itself came to 1.01 W/(m K), as a mean over directions. That and the figures below may be far off, and count as no values. In our tests, crystals that were too anharmonic mostly came out at 0.4 to 0.9 times their measured conductivities, but CuI at 4 times. The force constants were fitted to the forces in 92 randomly displaced supercells, with Born charges found by perturbation theory with r²SCAN.", "By direction, the solution came to 1.31 W/(m K) in the plane of a and b, and 0.40 along c.", "The heat capacity is 2.03 MJ/(m³ K). In displacements as large as classical thermal motion's, the cubic forces are 22% of the harmonic ones. The strongest bonds set that figure, which says little of a loosely held atom. Over all the modes, most of which carry little heat, the phonons' widths are on average 57.5% of their frequencies, and would be 16.3% without four-phonon scattering. Four-phonon collisions make 69% of the scattering of those that carry the heat.", "Half of the heat is carried by phonons below 157 cm⁻¹, and nine tenths below 397, in a spectrum that reaches 2272 and whose widest gap runs from 1356 to 2157. Half is carried by free paths of over 0.20 nm, in modes that hold 3.0% of the heat capacity. Half is carried by phonons that are faster than 1.9 km/s, and half by those that live longer than 0.12 ps. These medians follow whichever modes still carry the heat, so more scattering can raise them. Those figures are of the mean over directions. In the worst one, half of the heat is carried by modes that hold 2.1% of the heat capacity, and the carriers' velocities have a median component that way of 1.4 km/s, and their lifetimes a median of 0.12 ps. In the best, those are 1.3%, 1.3 km/s and 0.13 ps.", "By frequency, in steps of 100 cm⁻¹ from zero, the shares of the heat are 41, 16, 6, 27, 0, 0, 0, 3 and 5%, with 2% above 900. By branch, counted from the lowest at each wavevector, the first 6 carry 8, 11, 10, 4, 3 and 2%, and the other 39 together 62%.", "These are the 8 modes with the largest shares of the heat on this mesh of 686 wavevectors, each with its number of equivalent wavevectors, its frequency, speed and lifetime, and their joint share: branch 3 at q = (1/7, 0, 0), ×4, 24 cm⁻¹, 4.3 km/s, 0.55 ps, 4.4%; branch 1 at q = (1/7, 1/7, 0), ×4, 7 cm⁻¹, 4.8 km/s, 0.48 ps, 4.3%; branch 2 at q = (1/7, 0, 0), ×4, 15 cm⁻¹, 4.0 km/s, 0.44 ps, 3.0%; branch 4 at q = (1/7, 0, 1/7), ×8, 45 cm⁻¹, 3.7 km/s, 0.19 ps, 1.5%; branch 2 at q = (1/7, 1/7, 0), ×4, 16 cm⁻¹, 1.9 km/s, 0.78 ps, 1.1%; branch 3 at q = (1/7, 0, 1/7), ×8, 30 cm⁻¹, 2.0 km/s, 0.30 ps, 1.0%; branch 1 at q = (1/7, 0, 1/7), ×8, 19 cm⁻¹, 2.5 km/s, 0.17 ps, 0.9%; branch 3 at q = (1/7, 1/7, 1/7), ×8, 36 cm⁻¹, 2.5 km/s, 0.18 ps, 0.8%. The modes nearest Γ also stand for the longer waves that the mesh misses, so their shares, and those of the lowest frequencies, depend on the mesh. The four-phonon rates are sampled at random, so the lifetime and share of a mode that is scattered mostly that way can be far off.", "It would be 14% higher without four-phonon scattering, the same with one isotope of each element, and the same by relaxation times. Tunnelling between modes gives 96% of it, or 0.97 W/(m K), which is left out of the shares of the heat above. In grains of 100 nm, whose walls scatter every phonon, it is 1.01 W/(m K), or 100% as much. That includes 0.97 W/(m K) of tunnelling, which was calculated again with the walls' scattering added to the modes' widths. Of the heat in those grains, tunnelling aside, half is carried below 159 cm⁻¹ and nine tenths below 398, and the lowest three branches carry 29%. With tunnelling, the conductivity within such a grain is 1.31 W/(m K) along a, 1.31 along b and 0.40 along c. Tunnelling isn't calculated again for the mean values without four-phonon scattering and with one isotope of each element, but is held at 0.97 W/(m K).", "By the fitted force constants, the lowest optical mode at Γ is 29 cm⁻¹, moving the atoms mostly along c, with 79% of its kinetic energy on Rb; and the lowest mode of the waves that double the cell, at q = (1/2, 1/2, 0), is 21 cm⁻¹, with 45% of its kinetic energy on Rb, 23% on La and 22% on N (12% on N2 and 10% on N1). Under 40 cm⁻¹ the fit can be off by tens of cm⁻¹, and can hide a weak instability. A mode can be low because its atoms are heavy, so these shares needn't show which atom is held most loosely.", "At 600 K its phonons are strongly damped. Heat then also shifts their frequencies, which is left out, and can change the value by a third or more. The widths and the four-phonon share may be too high, and the conductivity too low, since the crystal has stiff bonds, with phonons up to 2272 cm⁻¹, and where such bonds swing, as in a molecular ion, this method can overstate four-phonon scattering.", "In its harmonic spectrum, by frozen waves, a mode at Γ or on the zone's boundary is too soft, beside the calculation's noise, to be sure of its frequency or that it's real."]}, "run_times": {"this_property": ["Drawing of randomly displaced supercells: 1 s on 4 vCPUs (Intel Xeon).", "r²SCAN single point, 50 runs: from 7 s to 15 s (both of those: 75 atoms, 4 k-points) on 16 vCPUs (AMD EPYC), summing to 8.2 min.", "r²SCAN single point, 46 runs: from 10 s (45 atoms, 4 k-points) to 32 s (45 atoms, 2×2×2 k-mesh) on 4 vCPUs, summing to 16 min.", "r²SCAN DFPT permittivity and Born charges with their ground state (15 atoms, 45 k-points, further k-points of its own for the field's response): 11 s on 16 vCPUs (AMD EPYC).", "phono3py and FourPhonon, phonon Boltzmann transport with three-phonon scattering and randomly sampled four-phonon processes, after a fit of force constants to given forces (15 atoms, 686 three-phonon q-points): 5.0 min on 16 vCPUs (Intel Xeon).", "Together these used 4.6 vCPU-hours."]}}